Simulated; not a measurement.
{"formula": "Tl2NiHfO6", "space_group": "R3", "property": "Bader charges", "method": {"name": "r²SCAN+U (U = 2.4 eV on Ni), with Bader's analysis of the density", "program": "our DFT code", "known_error": "In our tests on over 100 crystals, our DFT code's and VASP's mean charges of an element differed by 0.01 e in the median, and by about 0.3 e at most, in perchlorates, where our DFT code's match a calculation with all the electrons."}, "notes": ["A Bader charge is not an oxidation state: in a salt it's usually smaller, and in an alloy it also counts how the atoms share the space.", "Our own script averages the atoms' charges, and gives any maximum of the density on a bond between two like atoms of a non-metal or metalloid to those atoms.", "The values leave out spin–orbit coupling.", "The remaining notes are on the crystal's structure and ground state.", "In our tests on oxides of divalent Mn or Ni, the gap in r²SCAN with a U was mostly too narrow, by up to 1.8 eV.", "r²SCAN+U can choose the wrong magnetic order, or give one to a crystal that really has none."], "values": {"mean_charges_e": {"Tl": 1.58, "Ni": 1.37, "Hf": 2.69, "O": -1.21}, "mean_basin_volumes_Å3": {"Tl": 16.0, "Ni": 8.9, "Hf": 9.9, "O": 12.4}}, "structure": {"cell": {"a": 5.504, "c": 14.324}, "sites": [["Tl", "3a", 0, 0, 0], ["Tl", "3a", 0, 0, 0.4908], ["Ni", "3a", 0, 0, 0.7174], ["Hf", "3a", 0, 0, 0.2223], ["O", "9b", 0.0568, 0.709, 0.2928], ["O", "9b", 0.0594, 0.3505, 0.792]], "relaxed_in": "r²SCAN+U (U = 2.4 eV on Ni)", "starting_structure": "a calculated one from the Alexandria database"}, "ground_state": {"method": "r²SCAN+U", "program": "our DFT code", "energy_above_hull_meV_per_atom": 79, "magnetic_order": "antiferromagnetic"}, "notes_on_the_results": {"notes": ["The remaining notes are on the crystal's structure and ground state.", "The crystal's relaxation began in space group C2 with 10 atoms in the primitive cell, and didn't keep that symmetry, though it ended within 0.03 Å of some that it had lacked."]}, "run_times": {"this_property": ["Our DFT code, r²SCAN+U single point with Bader charges (20 atoms, 168 k-points, spin-polarised): 2.7 min on 16 vCPUs (Intel Xeon)."]}}